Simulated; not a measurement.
{"formula": "Cr2SiO4", "space_group": "Fddd", "property": "relaxed structure and ground state", "method": {"name": "vdW-DF2", "program": "VASP 6.6.1", "in_general": "The crystal is relaxed with density functional theory in VASP, a plane-wave PAW code, using vdW-DF2, a nonlocal van der Waals functional, with spin. DFT starts from a learned potential's guess (PET-MAD or PET-OMat) where that lies near the starting structure, and from the starting structure too where the guess goes far. A few collinear magnetic orders are tried wherever a moment survives, and the relaxation keeps the starting symmetry unless such an order lowers it. All this is at 0 K, for perfectly ordered crystals, without zero-point energy, spin–orbit coupling or a Hubbard U. VASP gives the energies, forces and stresses, and our own optimiser moves the atoms and the cell, with the stress corrected for the finite cutoff.", "caveats": ["This functional's exchange is a GGA's, which makes a magnetic insulator's gap far too narrow, or closes it. In our test rev-vdW-DF2 gave NiCl₂ 1.0 eV, where HSE06 gave 4.2."]}, "notes": ["This functional's exchange is a GGA's, which makes a magnetic insulator's gap far too narrow, or closes it. In our test rev-vdW-DF2 gave NiCl₂ 1.0 eV, where HSE06 gave 4.2."], "values": {"volume_Å3_per_atom": 11.79, "density_g_per_cm3": 3.95, "formation_energy_eV_per_atom": -2.246, "band_gap_eV": 1.78, "least_direct_gap_eV": 1.78, "magnetic_order": "antiferromagnetic", "net_spin_moment_μB_per_formula_unit": 0.0, "largest_atomic_spin_moment_μB": 2.69}, "structure": {"origin_choice": 2, "cell": {"a": 5.838, "b": 10.096, "c": 11.2}, "sites": [["Cr", "16f", 0.125, 0.5012, 0.125], ["Si", "8a", 0.125, 0.125, 0.125], ["O", "32h", 0.0462, 0.2744, 0.4506]], "relaxed_in": "vdW-DF2", "starting_structure": "a measured one from the Crystallography Open Database", "before_relaxation": {"space_group": "Fddd", "origin_choice": 2, "cell": {"a": 5.701, "b": 9.585, "c": 11.165}, "sites": [["Cr", "16f", 0.125, 0.4815, 0.125], ["Si", "8a", 0.125, 0.125, 0.125], ["O", "32h", 0.0434, 0.2696, 0.4516]]}}, "measured": ["Measured at an unlisted temperature: a = 5.701 Å, b = 9.585 Å and c = 11.165 Å (Miletich et al., Physics and Chemistry of Minerals, 1999; COD 9006641). The relaxed volume is 8.2% larger. In the measured cell, the relaxed fractional coordinates put every atom within 0.19 Å of its measured place."], "notes_on_the_results": {"notes": ["Relaxed Cr₂SiO₄: space group Fddd, 14 atoms in the primitive cell, 11.79 Å³ per atom, 3.95 g/cm³", "Neighbours: Cr has 4 O (2 at 2.02 and 2 at 2.11 Å) and 1 Cr at 2.50 Å [CrO₄, with angles of 80, 101, 165 and 167°]. Si has 4 O at 1.66 Å [SiO₄ tetrahedron, angles 104 to 119°]. O has 1 Si at 1.66 Å and 2 Cr at 2.02 and 2.11 Å. The shortest Cr–Si distance is 3.18 Å.", "Formation energy: −2.246 eV per atom, from antiferromagnetic bcc Cr (space group Im-3m), Si (space group Fd-3m) and O₂ molecules.", "Magnetism: antiferromagnetic, with no net moment. Spins are opposed in all of the Cr–Cr pairs at 2.50 Å and in all at 3.16 Å. The spins form alternating (011) layers, 1.9 Å apart. The moments within atomic spheres, whose radii are about 0.4 of each atom's shortest bond and so grow with it, are Cr ±2.69 μB.", "This is the lowest state found from 19 collinear starts. On one structure close to the final one, rougher runs with fewer k-points give the states these energies in meV per Cr, by the share of Cr–Cr pairs that are opposed: this order (all at 2.50 Å and all at 3.16 Å), −344; all at 2.50 Å and 3/4 at 3.16 Å, −336; all at 2.50 Å and half at 3.16 Å, −329; all at 2.50 Å and 1/4 at 3.16 Å, −325; parallel, 0. With each relaxed and with the full k-points, this state lies 303 meV per Cr below parallel spins. The list leaves out further states, from −321 up.", "Band gap (vdW-DF2): 1.78 eV, direct, at Γ."]}, "run_times": {"this_calculation": ["VASP, vdW-DF2 single point, 15 runs (14 atoms, spin-polarised): from 71 s (105 k-points, light settings) to 4.2 min (192 k-points) on 16 vCPUs, summing to 32 min.", "VASP, vdW-DF2 single point, 11 runs (28 atoms, spin-polarised): from 3.5 min (48 k-points, light settings) to 14 min (96 k-points) on 32 vCPUs, summing to 61 min.", "The learned potential PET-OMat, finite-difference Hessian to precondition DFT's relaxation, 6 runs: from 9 s to 14 s (both of those: 14 atoms) on 4 vCPUs, summing to 67 s.", "VASP, vdW-DF2 relaxation, 4 runs (14 atoms, spin-polarised): from 5.1 min (32 k-points, 3 steps) to 9.5 min (32 k-points, 7 steps) on 16 vCPUs, summing to 32 min.", "VASP, vdW-DF2 relaxation, 2 runs (28 atoms, spin-polarised): 24 min (16 k-points, 8 steps) and 48 min (18 k-points, 9 steps) on 32 vCPUs.", "VASP, vdW-DF2 single point with band energies (14 atoms, 192 k-points, bands at 92 k-points, spin-polarised): 8.4 min on 16 vCPUs (AMD EPYC).", "Together these used 90 vCPU-hours."]}}